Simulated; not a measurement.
{"series": "Crystals in Fd-3m with 2 Hf and 4 X in the primitive cell: Hall coefficients", "what_changes": "the element X, and at times its site or the structure's type", "about": "These values are gathered from the members' own records, and the series may have further members that aren't given here. A pair of members is compared in the methods that have both. The methods disagree on it if two put it in opposite orders, each by more than any stated margin, and it's otherwise too close to tell if one is within that margin. Signs are counted likewise. A percentage is null where the mean size is within the margin. Agreement between methods doesn't show that they're right.", "quantities": [{"quantity": "the mean weak-field Hall coefficient at 295 K, for equal mean free paths, in 1e-10 m³/C", "methods_and_checks": ["Plane-wave PAW DFT, on perfect crystals at zero pressure, some of which may really be disordered, or stable only at another pressure or temperature. The main method is r²SCAN. Every method takes the main one's 0 K lattice. The transport is semiclassical, and the scattering isn't calculated: all states are assumed to have equal paths. The mean is a third of the Hall tensor's trace, and is negative for electrons. Our Hall coefficients missed their lab check, which was fixed beforehand for equal paths. In 15 nonmagnetic compounds at room temperature, two of them silicides and none an aluminide, the main method's differed from the measured ones by a median 59%, with one sign wrong, and 5 of 14 elements' signs were wrong too. For equal times the compounds' differed by 57%, with no sign wrong. With the phonons' own scattering they differed by 39%, with no sign wrong, in the 14 that gave a value. Most of the measurements are of films or were read off figures, and three doubtful ones were left out. Other studies of three of our worst misses, which we looked for only afterwards, differ from those used by up to tenfold and lie nearer to ours, so these figures may overstate our errors up to twofold."], "members": [{"member": "HfNi2 (Fd-3m)", "note": "In HSE06 the program warned of a possible lower state, with a gap or unpaired spins, though true metals can get that warning too. None was searched for. The mean Hall coefficient's sign depends on the scattering: r²SCAN's for equal paths is the opposite of that for the phonons' own scattering in r²SCAN, and so may be wrong. In PBEsol the Hall tensor's terms change sharply with energy, which our row of energies may not resolve, so at 295 K it may be 10% off or more.", "r²SCAN": 2.5, "PBEsol": 0.907, "LAK": 3.83, "HSE06": 3.79, "r²SCAN with spin–orbit coupling": 2.64}, {"member": "HfMo2 (Fd-3m)", "note": "In HSE06 the program warned of a possible lower state, with a gap or unpaired spins, though true metals can get that warning too. None was searched for. In r²SCAN its bands' parts of the mean Hall coefficient for equal paths nearly cancel, so unequal scattering could change even its sign.", "r²SCAN": 0.043, "PBEsol": 0.145, "LAK": -0.072, "HSE06": -0.252, "r²SCAN with spin–orbit coupling": 0.009}, {"member": "HfW2 (Fd-3m)", "note": "The mean Hall coefficient's sign depends on the scattering: r²SCAN's for equal paths is the opposite of that for equal times and the phonons' own scattering in r²SCAN, and so may be wrong.", "r²SCAN": -1.92, "PBEsol": -1.12, "LAK": -3.46, "HSE06": -3.57, "r²SCAN with spin–orbit coupling": -1.57}], "agreement": {"margin": 0.05, "all methods": {"on_each_member's_sign": {"agree": 2, "disagree": 1}, "on_each_pair's_order": {"agree": 3, "disagree": 0}}, "PBEsol against r²SCAN": {"on_each_member's_sign": {"agree": 2, "disagree": 0, "too_close_to_tell": 1}, "on_each_pair's_order": {"agree": 3, "disagree": 0}, "mean_difference": -0.23, "mean_absolute_difference_as_percent_of_the_mean_size": 55.9, "mean_absolute_difference_in_changes_between_members_as_percent_of_their_mean_size": 54.1}, "LAK against r²SCAN": {"on_each_member's_sign": {"agree": 2, "disagree": 0, "too_close_to_tell": 1}, "on_each_pair's_order": {"agree": 3, "disagree": 0}, "mean_difference": -0.108, "mean_absolute_difference_as_percent_of_the_mean_size": 66.9, "mean_absolute_difference_in_changes_between_members_as_percent_of_their_mean_size": 64.9}, "HSE06 against r²SCAN": {"on_each_member's_sign": {"agree": 2, "disagree": 0, "too_close_to_tell": 1}, "on_each_pair's_order": {"agree": 3, "disagree": 0}, "mean_difference": -0.218, "mean_absolute_difference_as_percent_of_the_mean_size": 72.5, "mean_absolute_difference_in_changes_between_members_as_percent_of_their_mean_size": 66.5}, "r²SCAN with spin–orbit coupling against r²SCAN": {"on_each_member's_sign": {"agree": 2, "disagree": 0, "too_close_to_tell": 1}, "on_each_pair's_order": {"agree": 3, "disagree": 0}, "mean_difference": 0.152, "mean_absolute_difference_as_percent_of_the_mean_size": 11.7, "mean_absolute_difference_in_changes_between_members_as_percent_of_their_mean_size": 8.7}}}, {"quantity": "the mean weak-field Hall coefficient at 295 K, for equal relaxation times, in 1e-10 m³/C", "methods_and_checks": ["Plane-wave PAW DFT, on perfect crystals at zero pressure, some of which may really be disordered, or stable only at another pressure or temperature. The main method is r²SCAN. Every method takes the main one's 0 K lattice. The transport is semiclassical, and the scattering isn't calculated: all states are assumed to have equal times. The mean is a third of the Hall tensor's trace, and is negative for electrons. Our Hall coefficients missed their lab check, which was fixed beforehand for equal paths. In 15 nonmagnetic compounds at room temperature, two of them silicides and none an aluminide, the main method's differed from the measured ones by a median 59%, with one sign wrong, and 5 of 14 elements' signs were wrong too. For equal times the compounds' differed by 57%, with no sign wrong. With the phonons' own scattering they differed by 39%, with no sign wrong, in the 14 that gave a value. Most of the measurements are of films or were read off figures, and three doubtful ones were left out. Other studies of three of our worst misses, which we looked for only afterwards, differ from those used by up to tenfold and lie nearer to ours, so these figures may overstate our errors up to twofold."], "members": [{"member": "HfNi2 (Fd-3m)", "note": "In HSE06 the program warned of a possible lower state, with a gap or unpaired spins, though true metals can get that warning too. None was searched for. The mean Hall coefficient's sign depends on the scattering: r²SCAN's for equal paths is the opposite of that for the phonons' own scattering in r²SCAN, and so may be wrong. In PBEsol the Hall tensor's terms change sharply with energy, which our row of energies may not resolve, so at 295 K it may be 10% off or more.", "r²SCAN": 4.96, "PBEsol": 3.08, "LAK": 7.44, "HSE06": 6.12, "r²SCAN with spin–orbit coupling": 3.39}, {"member": "HfMo2 (Fd-3m)", "note": "In HSE06 the program warned of a possible lower state, with a gap or unpaired spins, though true metals can get that warning too. None was searched for. In r²SCAN its bands' parts of the mean Hall coefficient for equal paths nearly cancel, so unequal scattering could change even its sign.", "r²SCAN": 1.12, "PBEsol": 1.25, "LAK": 0.974, "HSE06": 0.789, "r²SCAN with spin–orbit coupling": 1.04}, {"member": "HfW2 (Fd-3m)", "note": "The mean Hall coefficient's sign depends on the scattering: r²SCAN's for equal paths is the opposite of that for equal times and the phonons' own scattering in r²SCAN, and so may be wrong.", "r²SCAN": 0.966, "PBEsol": 1.19, "LAK": 0.69, "HSE06": 0.58, "r²SCAN with spin–orbit coupling": 1.34}], "agreement": {"margin": 0.05, "all methods": {"on_each_member's_sign": {"agree": 3, "disagree": 0}, "on_each_pair's_order": {"agree": 2, "disagree": 1}}, "PBEsol against r²SCAN": {"on_each_member's_sign": {"agree": 3, "disagree": 0}, "on_each_pair's_order": {"agree": 3, "disagree": 0}, "mean_difference": -0.509, "mean_absolute_difference_as_percent_of_the_mean_size": 31.7, "mean_absolute_difference_in_changes_between_members_as_percent_of_their_mean_size": 52.7}, "LAK against r²SCAN": {"on_each_member's_sign": {"agree": 3, "disagree": 0}, "on_each_pair's_order": {"agree": 3, "disagree": 0}, "mean_difference": 0.686, "mean_absolute_difference_as_percent_of_the_mean_size": 41.2, "mean_absolute_difference_in_changes_between_members_as_percent_of_their_mean_size": 69.0}, "HSE06 against r²SCAN": {"on_each_member's_sign": {"agree": 3, "disagree": 0}, "on_each_pair's_order": {"agree": 3, "disagree": 0}, "mean_difference": 0.148, "mean_absolute_difference_as_percent_of_the_mean_size": 26.6, "mean_absolute_difference_in_changes_between_members_as_percent_of_their_mean_size": 38.7}, "r²SCAN with spin–orbit coupling against r²SCAN": {"on_each_member's_sign": {"agree": 3, "disagree": 0}, "on_each_pair's_order": {"agree": 2, "disagree": 1}, "mean_difference": -0.425, "mean_absolute_difference_as_percent_of_the_mean_size": 28.7, "mean_absolute_difference_in_changes_between_members_as_percent_of_their_mean_size": 48.7}}}, {"quantity": "the mean weak-field Hall coefficient at 295 K, for the phonons' own scattering, in 1e-10 m³/C", "methods_and_checks": ["Plane-wave PAW DFT, on perfect crystals at zero pressure, some of which may really be disordered, or stable only at another pressure or temperature. The main method is r²SCAN. The linearised Boltzmann equation was solved at 295 K, at each functional's own 0 K lattice and without spin–orbit coupling, with harmonic phonons and their couplings from density-functional perturbation theory. It leaves out thermal expansion, anharmonicity, defects and all other scattering. The mean is a third of the Hall tensor's trace, and is negative for electrons. Our Hall coefficients missed their lab check, which was fixed beforehand for equal paths. In 15 nonmagnetic compounds at room temperature, two of them silicides and none an aluminide, the main method's differed from the measured ones by a median 59%, with one sign wrong, and 5 of 14 elements' signs were wrong too. For equal times the compounds' differed by 57%, with no sign wrong. With the phonons' own scattering they differed by 39%, with no sign wrong, in the 14 that gave a value. Most of the measurements are of films or were read off figures, and three doubtful ones were left out. Other studies of three of our worst misses, which we looked for only afterwards, differ from those used by up to tenfold and lie nearer to ours, so these figures may overstate our errors up to twofold."], "members": [{"member": "HfNi2 (Fd-3m)", "note": "In HSE06 the program warned of a possible lower state, with a gap or unpaired spins, though true metals can get that warning too. None was searched for.", "r²SCAN": -2.4}, {"member": "HfMo2 (Fd-3m)", "note": "In HSE06 the program warned of a possible lower state, with a gap or unpaired spins, though true metals can get that warning too. None was searched for.", "r²SCAN": 1.36}, {"member": "HfW2 (Fd-3m)", "r²SCAN": 1.68}]}, {"quantity": "the transverse magnetoresistance at 295 K, in 10 T and for a path of 10 nm, in %", "methods_and_checks": ["Plane-wave PAW DFT, on perfect crystals at zero pressure, some of which may really be disordered, or stable only at another pressure or temperature. The main method is r²SCAN. Every method takes the main one's 0 K lattice. The transport is semiclassical, and the scattering isn't calculated: all states are assumed to have equal paths. It's a mean over three axes at right angles, and has no lab check."], "members": [{"member": "HfNi2 (Fd-3m)", "note": "In HSE06 the program warned of a possible lower state, with a gap or unpaired spins, though true metals can get that warning too. None was searched for.", "r²SCAN": 1.3, "PBEsol": 1.6, "LAK": 1.5, "HSE06": 1.6, "r²SCAN with spin–orbit coupling": 1.1}, {"member": "HfMo2 (Fd-3m)", "note": "In HSE06 the program warned of a possible lower state, with a gap or unpaired spins, though true metals can get that warning too. None was searched for.", "r²SCAN": 0.51, "PBEsol": 0.52, "LAK": 0.51, "HSE06": 0.53, "r²SCAN with spin–orbit coupling": 0.49}, {"member": "HfW2 (Fd-3m)", "r²SCAN": 0.76, "PBEsol": 0.72, "LAK": 0.73, "HSE06": 0.75, "r²SCAN with spin–orbit coupling": 0.66}], "agreement": {"margin": 0.01, "all methods": {"on_each_member's_sign": {"agree": 3, "disagree": 0}, "on_each_pair's_order": {"agree": 3, "disagree": 0}}, "PBEsol against r²SCAN": {"on_each_member's_sign": {"agree": 3, "disagree": 0}, "on_each_pair's_order": {"agree": 3, "disagree": 0}, "mean_difference": 0.09, "mean_absolute_difference_as_percent_of_the_mean_size": 13.6, "mean_absolute_difference_in_changes_between_members_as_percent_of_their_mean_size": 43.0}, "LAK against r²SCAN": {"on_each_member's_sign": {"agree": 3, "disagree": 0}, "on_each_pair's_order": {"agree": 3, "disagree": 0}, "mean_difference": 0.0567, "mean_absolute_difference_as_percent_of_the_mean_size": 8.9, "mean_absolute_difference_in_changes_between_members_as_percent_of_their_mean_size": 29.1}, "HSE06 against r²SCAN": {"on_each_member's_sign": {"agree": 3, "disagree": 0}, "on_each_pair's_order": {"agree": 3, "disagree": 0}, "mean_difference": 0.103, "mean_absolute_difference_as_percent_of_the_mean_size": 12.8, "mean_absolute_difference_in_changes_between_members_as_percent_of_their_mean_size": 39.2}, "r²SCAN with spin–orbit coupling against r²SCAN": {"on_each_member's_sign": {"agree": 3, "disagree": 0}, "on_each_pair's_order": {"agree": 3, "disagree": 0}, "mean_difference": -0.107, "mean_absolute_difference_as_percent_of_the_mean_size": 12.5, "mean_absolute_difference_in_changes_between_members_as_percent_of_their_mean_size": 22.8}}}]}